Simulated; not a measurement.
{"property": "core-level binding energies and their shifts (XPS)", "surface": "bare RuAl(110)", "species": "C2H4 (ethylene), adsorbed whole. 1 of its C is bonded to 1 Ru of the surface; 1 of its C is bonded to 2 Ru of the surface; 1 of its H is bonded to 1 Ru of the surface.", "structure_from": "r²SCAN+rVV10 in our DFT code relaxed it, after a search with a learned potential. It's the lowest structure found in which the adsorbate stays whole, and its reactions, which may lead lower, weren't searched for. In that functional it lies at -1.56 eV from the clean slab and the free adsorbate.", "series": ["Core levels after adsorption of C2H4 on bare silicides and aluminides, changing the compound"], "slab": "The slab was cut from the bulk crystal, with 4 atomic layers. The lowest 2 are held at the bulk's places. Here its cell has 32 Ru, 32 Al, 2 C and 4 H in all, on 1.00 nm², which makes 1.00 of the added species per nm².", "definition": "A binding energy is the energy that takes one electron out of that atom's core shell, with the other electrons relaxed and the nuclei held, as in the main line of an X-ray photoelectron spectrum (XPS). It counts from the Fermi level. For a shift from a gas, the clean face's work function is added. A shift is this line less the other, so that a positive one is a higher binding energy. Its initial-state part is the change in the depth of the shell's Kohn–Sham level without a hole, and its final-state part is the rest, which is negative where the hole is better screened. Satellites, multiplets and vibrations are left out.", "method": "Plane-wave PAW DFT in VASP 6.6.1, in r²SCAN, RPBE and PBEsol, all on that one structure, with a cutoff of 450 eV, real-space projectors, Gaussian smearing of 0.15 eV, a Γ-centred 3×3 mesh, and the Coulomb kernel cut off across the vacuum. The PAW files are Ru, Al_GW, C and H. Each energy is the difference of two self-consistent total energies, with and without the hole (ΔSCF). The hole is spherical and has no spin, and the rest of the core is frozen. The runs have no spin. The electron goes to the Fermi level. Our own classical correction, for a charge and its mirror image with the calculated dipole, takes out the repulsion of the hole's periodic images. Charges are Bader's, from critic2, and count the hole's own. They're only a rough guide to a shift, since a hole makes its atom's basin swell, and the border between two atoms of one element moves easily. So a species' gain of Bader electrons overstates what the hole draws from the slab, most of all where its atom is bonded to the surface. A bond here is a distance within about 0.4 Å of the sum of two covalent radii.", "scale": "The calculation gives only differences, so each functional is made to match one measured line of each element, which no shift depends on: C 1s at 290.84 eV in CH4 gas (as given by Wang and Chong, 2025); Ru 3d5/2 at 280 eV from the Fermi level in ruthenium (as given by the X-Ray Data Booklet); Al 2p3/2 at 72.7 eV from the Fermi level in aluminium (as given by Preobrajenski et al., 2021).", "known_errors": "Our lab check was on faces of metals, clean and with atoms or small molecules. r²SCAN missed 19 measured shifts of the substrate's own top atoms by 0.07 eV on average, or 20% of their mean size (RPBE by 0.06 eV and PBEsol by 0.06 eV), and by 0.1 at most, and had the right sign in 15 of the 15 of 0.2 eV or more. It missed 34 binding energies by 0.20 eV on average, or 0.05% (RPBE by 0.26 eV and PBEsol by 0.27 eV), and by 0.7 at most. In a change of those from one species or surface to another it missed by 0.29 eV, or 23% of the changes' mean size. That met our own marks. It had no case like this one, with such a species on this sort of substrate, so these values' errors may be larger. The scale of Ru and Al is set in a metallic crystal, and carries over to other materials less well. On such scales r²SCAN's binding energies of gases were off from measurements by -0.1 to +0.1 eV for Sn, -1.2 to -0.3 eV for Ti, -1.1 to -0.3 eV for Cr, +0.3 to +0.4 eV for Fe and +0.2 to +0.9 eV for Co (at most 0.3%), and no other element was tested. A distance between such a line and another element's has that error too, and shifts between like compounds should be surer. On the molecules by which we chose the PAW files, r²SCAN's shifts differed on average from those of all-electron PySCF, whose whole core relaxes, by 0.05 eV for C (1%; 10 molecules; 0.03 eV in the final-state part alone), 0.34 eV for Ru (5%; 3 molecules; 0.07 eV in the final-state part alone) and 0.15 eV for Al (6%; 6 molecules; 0.09 eV in the final-state part alone). In tests on Al, Cu or Ru, a line moved by 0.02 eV on average and 0.07 at most with the holes twice as far apart, at the same coverage (6 holes, in PBEsol); by 0.01 eV on average and 0.02 at most with a finer k-mesh (6 holes, in PBEsol); by 0.04 eV on average and 0.14 at most with a cutoff of 600 eV and exact projectors (6 holes, in r²SCAN). At the top of a tall species the holes' distance moved one by 0.11 eV. No thicker slab of a metal was tested. No shift of a surface species from a free molecule was checked against measurements, and such a one also has the error of the face's vacuum level. The lines are for this coverage, and include the field of the species in the other cells. In three PBEsol tests outside metals, a quarter of the coverage moved a line by 0.14 to 0.37 eV, or 14 to 27% of the species' change to the vacuum level. A line also depends on its structure: bonds 0.02 Å shorter moved one molecule's Hf 4f by 0.22 eV.", "substrate": {"about": "Its own lines are of a hole in a supercell of 128 atoms of the bulk crystal, at the slab's calculated lattice. The scales' crystals have lattices of their own, so even a pure metal's line can differ a little from the one that sets its scale.", "binding_energy_eV": {"Ru 3d5/2": {"r²SCAN": 278.67, "RPBE": 278.71, "PBEsol": 278.68}, "Al 2p3/2": {"r²SCAN": 71.62, "RPBE": 71.71, "PBEsol": 71.67}}, "clean_face's_work_function_eV": {"r²SCAN": 4.75, "RPBE": 4.58, "PBEsol": 4.8}, "work_function_with_the_species_in_r²SCAN_eV": 4.4}, "lines": [{"line": "C 1s", "atom": "C1", "which_is": "C in C2H4, bonded to 2 H and C, and to 2 Ru of the surface", "atoms_like_it_with_itself": 1, "bond_lengths_ang": {"H": [1.09, 1.14], "C": [1.44], "surface Ru": [2.25, 2.39]}, "height_over_the_clean_face's_outermost_heavy_atom_ang": 1.8, "binding_energy_eV": {"r²SCAN": 284.46, "RPBE": 284.49, "PBEsol": 284.58}, "shifts": [{"from": "free C2H4's C bonded to 2 H and C", "eV": {"r²SCAN": -1.63, "RPBE": -1.74, "PBEsol": -1.55}, "initial-state_part_in_r²SCAN_eV": 1.91, "final-state_part_in_r²SCAN_eV": -3.54}], "in_r²SCAN": {"bader_charge_without_and_with_the_hole_e": [-0.38, -1.26], "species'_gain_of_bader_electrons_with_the_hole": 0.72, "correction_for_the_hole's_images_already_included_eV": -0.01}}, {"line": "C 1s", "atom": "C2", "which_is": "C in C2H4, bonded to 2 H and C, and to Ru of the surface", "atoms_like_it_with_itself": 1, "bond_lengths_ang": {"H": [1.08, 1.08], "C": [1.44], "surface Ru": [2.15]}, "height_over_the_clean_face's_outermost_heavy_atom_ang": 2.3, "binding_energy_eV": {"r²SCAN": 283.52, "RPBE": 283.58, "PBEsol": 283.66}, "shifts": [{"from": "free C2H4's C bonded to 2 H and C", "eV": {"r²SCAN": -2.57, "RPBE": -2.65, "PBEsol": -2.47}, "initial-state_part_in_r²SCAN_eV": 0.95, "final-state_part_in_r²SCAN_eV": -3.52}], "in_r²SCAN": {"bader_charge_without_and_with_the_hole_e": [-0.15, -1.17], "species'_gain_of_bader_electrons_with_the_hole": 0.76, "correction_for_the_hole's_images_already_included_eV": -0.02}}, {"line": "Ru 3d5/2", "atom": "Ru3", "which_is": "surface Ru bonded to 6 Al and 4 Ru, and to 2 C of the species", "atoms_like_it_with_itself": 1, "bond_lengths_ang": {"Al": [2.58, 2.6, 2.6, 2.6, 2.66, 2.72], "Ru": [2.88, 3.02, 3.07, 3.11], "species C": [2.15, 2.25]}, "height_over_the_clean_face's_outermost_heavy_atom_ang": 0.2, "binding_energy_eV": {"r²SCAN": 279.03, "RPBE": 279.05, "PBEsol": 279.02}, "shifts": [{"from": "the substrate's own line", "eV": {"r²SCAN": 0.37, "RPBE": 0.34, "PBEsol": 0.34}, "initial-state_part_in_r²SCAN_eV": 0.43, "final-state_part_in_r²SCAN_eV": -0.06}], "in_r²SCAN": {"bader_charge_without_and_with_the_hole_e": [-1.32, -1.27], "correction_for_the_hole's_images_already_included_eV": 0.0}}, {"line": "Ru 3d5/2", "atom": "Ru4", "which_is": "surface Ru bonded to H, 6 Al and 4 Ru, and to C of the species", "atoms_like_it_with_itself": 1, "bond_lengths_ang": {"H": [1.96], "Al": [2.55, 2.58, 2.59, 2.59, 2.62, 2.64], "Ru": [2.88, 3.0, 3.01, 3.04], "species C": [2.39]}, "height_over_the_clean_face's_outermost_heavy_atom_ang": 0.1, "binding_energy_eV": {"r²SCAN": 278.7, "RPBE": 278.73, "PBEsol": 278.72}, "shifts": [{"from": "the substrate's own line", "eV": {"r²SCAN": 0.04, "RPBE": 0.03, "PBEsol": 0.04}, "initial-state_part_in_r²SCAN_eV": 0.15, "final-state_part_in_r²SCAN_eV": -0.11}], "in_r²SCAN": {"bader_charge_without_and_with_the_hole_e": [-1.61, -1.46], "correction_for_the_hole's_images_already_included_eV": 0.0}}], "agreement_of_the_functionals": {"shifts_whose_sign_they_agree_on": 3, "shifts_whose_sign_they_disagree_on": 0, "other_shifts_within_0.1_eV_of_zero_in_one_or_more": 1, "their_mean_span": "0.10 eV, or 9% of the shifts' mean size"}, "clean_face's_top_atoms'_binding_energies_in_r²SCAN_eV": ["Ru bonded to 6 Al and 4 Ru, 0.0 Å deep: 278.53", "Ru bonded to 8 Al and 6 Ru, 2.1 Å deep: 278.81"], "structure": {"about": "In Å, with z along the outward normal. The atoms with lines are numbered, and the rest of the species and the slab's nearest atoms follow.", "cell_ang": [[11.907, 0.0, 0.0], [-5.954, 8.42, 0.0], [0.0, 0.0, 20.0]], "atoms": ["C1 0.00 0.00 0.00", "C2 -1.11 -0.80 0.46", "Ru3 -1.38 -0.62 -1.66", "Ru4 1.50 -0.63 -1.75", "H 0.02 1.03 0.38", "H 1.03 -0.47 0.15", "H -0.91 -1.81 0.80", "H -1.89 -0.29 1.03", "Al 0.04 1.54 -1.87", "Al 3.01 -2.69 -1.81", "Al 0.06 -0.60 -3.90", "Al -2.90 -2.70 -1.81", "Al 3.00 1.48 -1.82", "Al 0.05 -2.77 -1.88", "Al -2.91 1.48 -1.83", "Al 3.03 -0.60 -3.90", "Al -2.91 -0.59 -3.91", "Ru 1.55 -2.69 -3.92", "Ru 4.51 -0.60 -1.81", "Ru -4.40 -0.61 -1.84", "Ru 1.54 1.51 -3.92", "Ru -1.44 -2.69 -3.92", "Ru -1.43 1.51 -3.92"]}, "run_times": ["the ground state of a slab in VASP, in PBEsol and then RPBE and then r²SCAN (70 atoms): 741 s on 16 vCPUs (AMD EPYC).", "a core hole of a slab in VASP, in PBEsol and then RPBE and then r²SCAN, 4 runs (70 atoms): 632 to 1,278 s each on 16 vCPUs (AMD EPYC, Intel Xeon)."]}